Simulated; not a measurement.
{"formula": "La4AuO4I3", "space_group": "Amm2", "property": "Bader charges", "method": {"name": "r²SCAN+rVV10, with Bader's analysis of the density", "program": "our DFT code", "known_error": "In our tests on over 100 crystals, our DFT code's and VASP's mean charges of an element differed by 0.01 e in the median, and by about 0.3 e at most, in perchlorates, where our DFT code's match a calculation with all the electrons."}, "notes": ["A Bader charge is not an oxidation state: in a salt it's usually smaller, and in an alloy it also counts how the atoms share the space.", "Our own script averages the atoms' charges, and gives any maximum of the density on a bond between two like atoms of a non-metal or metalloid to those atoms.", "The values leave out spin–orbit coupling.", "The remaining notes are on the crystal's structure and ground state.", "In our tests on compounds of Rh, Ir, Pd, Pt or Au with oxygen or a halogen, the gap in r²SCAN+rVV10 was typically 30 to 50% narrower than HSE06's, which may itself be too wide.", "With spin–orbit coupling a gap in r²SCAN+rVV10 is usually too narrow, so it needn't be nearer the real one than the gap without."], "values": {"mean_charges_e": {"La": 2.05, "Au": -0.72, "O": -1.35, "I": -0.69}, "mean_basin_volumes_Å3": {"La": 19.8, "Au": 35.2, "O": 13.3, "I": 40.8}}, "structure": {"cell": {"a": 4.148, "b": 8.301, "c": 16.846}, "sites": [["La", "2a", 0, 0, 0], ["La", "2a", 0, 0, 0.4945], ["La", "4e", 0.5, 0.2436, 0.6381], ["Au", "2a", 0, 0, 0.7369], ["O", "2b", 0.5, 0, 0.0691], ["O", "2b", 0.5, 0, 0.5626], ["O", "4d", 0, 0.2466, 0.5659], ["I", "2a", 0, 0, 0.2406], ["I", "4e", 0.5, 0.2379, 0.885]], "relaxed_in": "r²SCAN+rVV10", "starting_structure": "a calculated one, made by putting other elements into a structure from the Materials Project or the Crystallography Open Database and relaxing it with the learned potential PET-OMat"}, "ground_state": {"method": "r²SCAN+rVV10", "program": "our DFT code", "energy_above_hull_meV_per_atom": 41, "magnetic_order": "none"}, "run_times": {"this_property": ["Our DFT code, r²SCAN+rVV10 single point with Bader charges (12 atoms, 168 k-points): 91 s on 4 vCPUs (Intel Xeon)."]}}